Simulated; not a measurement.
{"series": "Knocking Hf, kicked with any ligands of its own, off bare monoclinic HfO₂(-111), along the normal, after a modification (14 in the cell, or 10.7 per nm²)", "what_changes": "the modifier, and with it the site", "about": "These values are gathered from the members' own records, and the series may have further members that aren't given here. A pair of members is compared in the methods that have both. The methods disagree on it if two put it in opposite orders, each by more than any stated margin, and it's otherwise too close to tell if one is within that margin. Signs are counted likewise. A percentage is null where the mean size is within the margin. Agreement between methods doesn't show that they're right.", "quantities": [{"quantity": "the least kick that takes it off, in eV", "methods_and_checks": ["Molecular dynamics in r²SCAN in VASP, on few k-points, with each threshold found to within 3%. Where surfaces are compared, each has one site, chosen for its few bonds to the host, and beside a foreign atom if any is. It needn't be the easiest site. A group's atoms all get the same velocity, and the threshold for a recoil of just one of them could be quite different. A sample was searched again in other functionals. Three thresholds in r²SCAN were checked against electron-beam damage. A threshold's largest part is the energy to free an atom, which was checked by 24 elements' cohesive energies, without zero-point or spin–orbit terms. In r²SCAN those are a mean of 0.36 eV (6%) off, and the differences between elements 0.51 eV (25%), of which 94% have the right sign. The three thresholds meet the marks that were set beforehand, and those differences miss theirs, of 20%. Neither check has a surface of this sort, so it's unchecked."], "members": [{"member": "O replaced by 2 F: HfF from atom 81, with 6 bonds to F", "note": "HfF₄ leaves. Its own record lists doubts.", "r²SCAN": 8.43}, {"member": "added HCl: HfCl₅ from atom 106, with 1 bond to Cl", "note": "HfCl₅(ClH)(OH₃) leaves. Its own record lists doubts.", "r²SCAN": 1.71}, {"member": "added HF: HfF₄ from atom 97, with 2 bonds to F", "note": "Its own record lists doubts.", "r²SCAN": 4.36}]}, {"quantity": "the frozen removal energy, in eV", "methods_and_checks": ["In VASP, on few k-points. The energy to take the kicked atoms far away with every atom frozen, theirs and the slab's, as single points on the r²SCAN structure. The slab and the free atoms are each neutral, and each the lowest that a few starting spins led to. The other methods start from r²SCAN's electronic states, and only rVV10 has long-range dispersion. Nothing relaxes, so it's more than a desorption energy. It can't be measured."], "members": [{"member": "O replaced by 2 F: HfF from atom 81, with 6 bonds to F", "note": "Its own record lists doubts.", "r²SCAN": 22.86, "r²SCAN+rVV10": 23.14, "PBEsol": 22.22, "RPBE": 20.18, "HSE06": 23.16}, {"member": "added HCl: HfCl₅ from atom 106, with 1 bond to Cl", "note": "Its own record lists doubts.", "r²SCAN": 6.95, "r²SCAN+rVV10": 7.43, "PBEsol": 6.56, "RPBE": 5.46, "HSE06": 7.02}, {"member": "added HF: HfF₄ from atom 97, with 2 bonds to F", "note": "Its own record lists doubts.", "r²SCAN": 5.54, "r²SCAN+rVV10": 5.87, "PBEsol": 5.24, "RPBE": 4.02, "HSE06": 5.24}], "agreement": {"margin": 0.1, "all methods": {"on_each_member's_sign": {"agree": 3, "disagree": 0}, "on_each_pair's_order": {"agree": 3, "disagree": 0}}, "r²SCAN+rVV10 against r²SCAN": {"on_each_member's_sign": {"agree": 3, "disagree": 0}, "on_each_pair's_order": {"agree": 3, "disagree": 0}, "mean_difference": 0.363, "mean_absolute_difference_as_percent_of_the_mean_size": 3.1, "mean_absolute_difference_in_changes_between_members_as_percent_of_their_mean_size": 1.2}, "PBEsol against r²SCAN": {"on_each_member's_sign": {"agree": 3, "disagree": 0}, "on_each_pair's_order": {"agree": 3, "disagree": 0}, "mean_difference": -0.443, "mean_absolute_difference_as_percent_of_the_mean_size": 3.8, "mean_absolute_difference_in_changes_between_members_as_percent_of_their_mean_size": 2.0}, "RPBE against r²SCAN": {"on_each_member's_sign": {"agree": 3, "disagree": 0}, "on_each_pair's_order": {"agree": 3, "disagree": 0}, "mean_difference": -1.9, "mean_absolute_difference_as_percent_of_the_mean_size": 16.1, "mean_absolute_difference_in_changes_between_members_as_percent_of_their_mean_size": 6.9}, "HSE06 against r²SCAN": {"on_each_member's_sign": {"agree": 3, "disagree": 0}, "on_each_pair's_order": {"agree": 3, "disagree": 0}, "mean_difference": 0.0233, "mean_absolute_difference_as_percent_of_the_mean_size": 1.9, "mean_absolute_difference_in_changes_between_members_as_percent_of_their_mean_size": 3.5}}}]}